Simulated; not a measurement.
{"formula": "Ca3Mg2Ga", "space_group": "Cmmm", "property": "Bader charges", "method": {"name": "r²SCAN, with Bader's analysis of the density", "program": "our DFT code", "known_error": "In our tests on over 100 crystals, our DFT code's and VASP's mean charges of an element differed by 0.01 e in the median, and by about 0.3 e at most, in perchlorates, where our DFT code's match a calculation with all the electrons."}, "notes": ["Sites are numbered by element in the order of the structure's list, and are given only where an element's atoms differ by 0.05 e or more.", "A Bader charge is not an oxidation state: in a salt it's usually smaller, and in an alloy it also counts how the atoms share the space.", "Our own script averages the atoms' charges, and gives any maximum of the density on a bond between two like atoms of a non-metal or metalloid to those atoms.", "Electrons between the atoms, as in an electride, count as an atom's unless the density has a maximum there."], "values": {"mean_charges_e": {"Ca": 1.23, "Mg": -0.82, "Ga": -2.05}, "charges_of_unlike_sites_e": {"Mg1": -1.01, "Mg2": -0.51, "Mg3": -0.89}, "mean_basin_volumes_Å3": {"Ca": 17.0, "Mg": 37.9, "Ga": 44.2}}, "structure": {"cell": {"a": 5.363, "b": 16.226, "c": 7.861}, "sites": [["Ca", "4k", 0, 0, 0.2624], ["Ca", "8n", 0, 0.3267, 0.2751], ["Mg", "2b", 0.5, 0, 0], ["Mg", "2c", 0.5, 0, 0.5], ["Mg", "4i", 0, 0.1656, 0], ["Ga", "4j", 0, 0.1552, 0.5]], "relaxed_in": "r²SCAN", "starting_structure": "a calculated one from the Alexandria database"}, "ground_state": {"method": "r²SCAN", "program": "our DFT code", "energy_above_hull_meV_per_atom": 49, "magnetic_order": "none"}, "run_times": {"this_property": ["Our DFT code, r²SCAN single point with Bader charges (12 atoms, 270 k-points): 11 s on 16 vCPUs (AMD EPYC)."]}}